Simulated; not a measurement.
{"formula": "Mg6ZnCoO8", "space_group": "P4/mmm", "property": "band gap", "method": {"name": "HSE06, without phonons or spin–orbit coupling", "program": "dft", "known_error": "In our tests on 44 magnetic insulators of 3d metals, HSE06 missed the measured gap, mostly an edge of absorption, by 0.7 eV on average, and was usually too wide."}, "notes": ["Excitations within a partly filled d shell can absorb light far below this gap.", "The remaining notes are on the crystal's structure and ground state.", "r²SCAN+U can choose the wrong magnetic order, or give one to a crystal that really has none."], "structure": {"cell": {"a": 4.221, "c": 8.444}, "sites": [["Mg", "1a", 0, 0, 0], ["Mg", "1b", 0, 0, 0.5], ["Mg", "4i", 0, 0.5, 0.2501], ["Zn", "1c", 0.5, 0.5, 0], ["Co", "1d", 0.5, 0.5, 0.5], ["O", "2e", 0, 0.5, 0.5], ["O", "2f", 0, 0.5, 0], ["O", "2g", 0, 0, 0.2501], ["O", "2h", 0.5, 0.5, 0.25]], "relaxed_in": "r²SCAN+U (U = 2.3 eV on Co)", "starting_structure": "a calculated one from the Materials Project"}, "values": {"band_gap_eV": 4.29, "gap_type": null, "least_direct_gap_eV": null, "sizes_of_the_largest_moments_within_atomic_spheres_μB": {"Co": 2.59}}, "ground_state": {"method": "r²SCAN+U", "program": "dft", "energy_above_hull_meV_per_atom": 12, "band_gap_eV": 3.18, "magnetic_order": "antiferromagnetic"}, "notes_on_the_results": {"notes": ["Whether the gap is direct is left open, since the calculated cell, of 32 atoms, is nearly 16 copies of a smaller one, whose bands it folds together."]}, "run_times": {"this_property": ["HSE06 single point with band energies (32 atoms, 24 k-points, bands at 4 k-points, spin-polarised): 63 s on 16 vCPUs (AMD EPYC)."]}}